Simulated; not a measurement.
{"formula": "Co7P4", "space_group": "P-6m2", "property": "electric field gradients and quadrupole couplings", "method": {"name": "r²SCAN", "program": "dft", "known_error": "In our tests on 74 crystals, none a known magnet or with a U, 83 quadrupole couplings lay typically 10% from the measured ones, but small ones can be far off, and in four salts with nearly degenerate d orbitals Fe's Mössbauer splittings were mostly 1.6 to 3 times too large."}, "notes": ["The gradients are for atoms at rest. Vzz is the tensor's principal value of largest size. A coupling is the size of eQVzz/h, for the isotope's tabulated quadrupole moment Q (Stone, IAEA, INDC(NDS)-0833, 2021). A site's number counts its element's sites in the structure's order.", "The remaining notes are on the crystal's structure and ground state.", "r²SCAN puts the magnetic metals Cr, Fe and Co too low in energy beside many of their compounds, so one that has been made can seem unstable, most of all where that element is among its competing phases.", "r²SCAN can give a metal moments that are too large, or that the real one lacks, and can choose the wrong order."], "caution": "Some of these results are doubtful; see the notes after them.", "values": {"sites": {"Co1": {"Vzz_1e21_V_per_m2": 7.47, "asymmetry": 0.28, "Vzz_axis": "at right angles to c", "isotope": "59Co", "quadrupole_coupling_size_MHz": 75.9, "highest_NQR_line_MHz": 16.1}, "Co2": {"Vzz_1e21_V_per_m2": 3.38, "asymmetry": 0.47, "Vzz_axis": "at right angles to c", "isotope": "59Co", "quadrupole_coupling_size_MHz": 34.3, "highest_NQR_line_MHz": 7.18}, "Co3": {"Vzz_1e21_V_per_m2": 2.4, "asymmetry": 0.77, "Vzz_axis": "at right angles to c", "isotope": "59Co", "quadrupole_coupling_size_MHz": 24.3, "highest_NQR_line_MHz": 4.88}, "P1": {"Vzz_1e21_V_per_m2": -1.21, "asymmetry": 0.28}, "P2": {"Vzz_1e21_V_per_m2": -4.5, "asymmetry": 0.56}}}, "structure": {"cell": {"a": 6.505, "c": 3.256}, "sites": [["Co", "1a", 0, 0, 0], ["Co", "3j", 0.5362, 0.4638, 0], ["Co", "3k", 0.1973, 0.8027, 0.5], ["P", "1c", "1/3", "2/3", 0], ["P", "3k", 0.8195, 0.1805, 0.5]], "relaxed_in": "r²SCAN", "starting_structure": "a calculated one from the Alexandria database"}, "ground_state": {"method": "r²SCAN", "program": "dft", "energy_above_hull_meV_per_atom": 69, "magnetic_order": "antiferromagnetic"}, "notes_on_the_results": {"notes": ["By Löwdin's projections, Co1's d orbitals hold 7.74 electrons, and dxy + dx²−y² − (dxz + dyz)/2 − dz² is +0.29, with z along the axis of Vzz; Co2's d orbitals hold 7.98 electrons, and dxy + dx²−y² − (dxz + dyz)/2 − dz² is +0.08, with z along the axis of Vzz; Co3's d orbitals hold 8.08 electrons, and dxy + dx²−y² − (dxz + dyz)/2 − dz² is +0.09, with z along the axis of Vzz. These counts move charge from anions to cations, so they compare only between sites with like neighbours, and to about 0.03 electron. A positive imbalance makes Vzz more positive, but uneven p orbitals, which aren't counted, often outweigh it.", "At P1 and P2, a coarser mesh of k-points may change the gradient by up to a quarter, or by 0.04 × 10²¹ V/m² where it is small.", "The gradients are those of the magnetic state, whose order, uneven filling of the orbitals or slight distortion can give a site a gradient or an asymmetry that the structure's symmetry forbids. Where it makes a site's atoms differ, the largest is given. Vzz runs from +2.89 to +3.38 at Co2, from −1.59 to +2.40 at Co3 and from −4.50 to −4.03 at P2. An NQR line leaves out the hyperfine field of that order, which would split it.", "The remaining notes are on the crystal's structure and ground state.", "In its magnetic order, a distortion strains the crystal by up to 0.7% and shifts atoms by up to 0.04 Å, which is averaged out in the structure that is given."]}, "run_times": {"this_property": ["r²SCAN single point with electric field gradients, 2 runs (22 atoms, spin-polarised): 2.1 min (432 k-points) and 3.9 min (784 k-points) on 16 vCPUs (Intel Xeon).", "r²SCAN single point (22 atoms, 432 k-points, spin-polarised): 2.1 min on 16 vCPUs (Intel Xeon).", "Together these used 2.2 vCPU-hours."]}}